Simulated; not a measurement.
{"film": "TiSi", "face": "TiSi(210)", "precursor": "Ti(N(CH3)2)4", "co_reactants": ["Si2Cl6", "H2"], "about": "A calculated cycle of thermal atomic layer deposition (ALD), in growth on one face of the film itself, so it says nothing of nucleation on another material. Its values are calculated, and use a measurement only where they say so. The precursor and the process may never have been tried, and volatility wasn't calculated. * marks an adsorbed species, (g) a gas and (s) a solid. Formulas show which atoms are joined, and no multiple bonds.", "caveat": "In rev-vdW-DF2's tests of this slab with Cl, CO and an adatom, a finer k-mesh than the energies' moved an energy of adsorption by up to 0.005 eV (0.3%), a wider cell (where the site was the same) by 0.006 eV (0.4%), and more held layers by 0.03 eV (1.6%), where the percentages are of those energies' mean size.", "series": ["Thermal ALD on TiSi(210) with Si2Cl6 and then H2, in which the metal's precursor changes", "Thermal ALD on TiSi(210) from Ti(N(CH3)2)4, in which the co-reactant changes", "Thermal ALD from Ti(N(CH3)2)4 and Si2Cl6 and then H2, in which the film or its face changes"], "conditions": "Ti(N(CH3)2)4 at 10 Pa for 2 s, then Si2Cl6 at 100 Pa for 10 s, then H2 at 100 Pa for 10 s, each followed by 5 s in vacuum.", "method": {"slab": "The slab was cut from the crystal at rev-vdW-DF2's lattice (a = 6.520, b = 3.632, c = 4.994 Å), and is 8.2 Å thick, with its lowest 56% of atoms held and Si outermost. In rev-vdW-DF2 it had the lowest surface energy of 38 endings of 9 low-index faces that aren't polar, each in its smallest cell, at chemical potentials midway between those of the film's equilibria with its two neighbouring solids.", "dft": "Plane-wave PAW DFT in our DFT code. Each adsorbed fragment and each step was calculated alone on a slab about 11 to 14 Å wide. Learned potentials proposed poses and paths, and rev-vdW-DF2 gave the structures and the adsorbates' harmonic vibrations. r²SCAN+rVV10, optB88-vdW and RPBE are single points on those. optB88-vdW is close kin to rev-vdW-DF2, so their agreement shows little. RPBE has no dispersion, and can leave a molecule unbound on those structures, which acts as a false barrier to its landing, so its kinetics means little for bulky precursors.", "network": "The steps were listed by rule: the loss of each ligand, the scissions of small fragments, chosen transfers of H and of ligands, and the ways to volatile products. A step outside that list may be faster. A metal complex or silane that any of our cycles doses is taken only in the pose in which it lands, even where a step makes it on the face. Some have a form that is lower by 0.2 to about 2 eV, so such a step can be far too slow. A larger ligand breaks down only by the one or two routes that a rough search with the learned potential PET-MAD found easiest, and takes H in one order. That choice matters: for one Ru precursor, adding other cycles' carbon fragments cut the growth 7 to 600 times, and the precursor's own deposition thousands of times.", "rates": "Harmonic transition-state theory, on the adsorbates' own modes less a saddle's lowest, with those under 50 cm⁻¹ raised to that, and ideal gases with their full entropy. There's no tunnelling, and equivalent paths count once. Diffusion and a molecule's landing in its adsorbed state are assumed to have no barrier. An atom joins or leaves a solid, with no barrier, as a bare adatom. On a flat face a lone one usually lies well above the solid, so the last ligand may leave more easily at a real step or island. A metal atom can also do so with one of the face's O, as at a kink, and in a further run with one halogen. Either can give etching, which may or may not be real. Where DFT's layers of a compound film's own elements, or of Al or Zn, gather into islands, atoms also pass straight between those and the solids, which can speed etching as well as growth, though a step's values are a lone adatom's. Other atoms first have to leave theirs.", "simulation": "Our own mean-field rate equations, with 15 sites a nm² and nothing fitted to measurements, ran from the clean face for up to 100 cycles. Residues can go on building up for thousands, so even a growth that isn't marked as still changing may later fall, or stop. By-products never return, one with a metal, Si or B but no C or H leaves no faster than its vapour pressure in that functional allows (where it isn't also a reactant, and the calculated solids and 100 Pa of O2 can make it up; RPBE's is often many powers of ten above the others', and can give false etching), and the face keeps its structure. In a cycle, residues stay on top and block the face, and a solid that their chemical potentials favour is only noted. The precursor was also run by itself, on the steps that all its cycles on this face share, and once more with its metal's carbides, nitrides, oxides and phosphides free to grow and one atomic layer of the film within reach. Any carbon of its own can also become graphite, with no barrier, in a third such run, and in no other. In those three its own O, and its N except on a nitride, are crowded as its other fragments are. No other solid has a surface of its own, so the model can miss the growth of an oxide that ends a real window. The cycles ended sooner only where they repeated exactly, or were very slow to integrate. Any others are marked as still changing if their deposit varied by over 5% plus 0.005 atoms a nm² in the last 30, unless they swing. A swing's mean can depend on the time steps. The metal and each calculated compound of the film's two elements can grow, with no barrier to nucleation or to mixing, though a bare metal atom reaches a compound only through its pure solid, and one atomic layer of the earlier film can react in each cycle, or in the whole of a reactant's run by itself. Many windows rest on that depth. Si or B that nothing takes up stays adsorbed, so its dose limits itself by assumption. Bare foreign adatoms that are under 1e-20 a site name no solid, unless the face also holds islands of them, or bare carbon chains.", "crowding": "A fragment's binding weakens as in DFT's layers of it, or of one with the same two or more atoms other than H, and steeply beyond the densest, which a small cell can make too sharp for a large ligand. Any other, and NH3, is raised by the layer's spreading pressure times its van der Waals footprint, and if it's volatile by at most its binding. Any attraction in DFT's layers is left out, unless single atoms gather into islands. A gas with a calculated vapour pressure counts as volatile above 1e-4 Pa, a sharp switch that can itself start or stop the growth. Only this cycle's own layers lend their curves, so another cycle on this face may crowd the same fragment differently. A molecule that may lie on top of the layer takes almost no room, so one that evaporates slowly can pile up past a layer. A metal complex's saddle is raised as its reactants are, and any other by the mean of its two sides. There are no hydrogen bonds between unlike species, so NH3 and H2O are hindered too much. In 5678 of our rev-vdW-DF2 calculations of a fragment or a saddle in a layer of another, made after this rule was chosen, the mean rise was 0.52 eV, and 0.80 eV by this rule, whose mean error was 0.50 eV (77% of the rises' mean size). 40% of those layers were of O, CO, Cl or F, and 75% on pure metals. A full layer can jam, since a step's products need their whole size in it, which can give a false lack of growth. Growth can be very sensitive to those sizes: making one residue 7% smaller cut one cycle's a hundredfold, and giving fragments that differ only in H their own sizes, in place of one, moved some onsets by over 200 K, in several functionals alike. The model also assumes that H crowds only H, that bare metal atoms crowd only each other, that a co-reactant's own O, N, halogen, Si, B, Al or Zn species crowd only each other (but for O beside a halide or oxide precursor), and that all the rest crowd each other. In DFT's layers those groups do crowd each other. The assumption stands in for a real layer's defects and for reactions on top of it, so the groups' amounts can add up to more than a real face holds. One further run has a single group. Where a layer was calculated in two cells, and its lone fragment binds more strongly in the wider one than in the narrower, that gain is left out, as is any smaller repulsion."}, "checks_against_measurements": ["This model missed our pass mark against published processes (70% of each outcome right, and temperatures within 50 K, better than guessing their median and 75% in order). So did an earlier version, whose cases guided its changes. It ran at its own doses, on flat faces, and is fitted to no case, but wasn't built blind to any. Growth counted, self-limited or not, at any temperature that the paper tried, unless one foreign solid stayed favoured. The figures are rev-vdW-DF2's. Its new cases are too few for a pass. Of 6 processes that grew the metal, it grew it in 3, but all of those are just old cases with one more dose. In 6 that grew an oxide or a nitride, it grew no metal, but nothing else either. For 7 precursors, its temperatures of decomposition were a mean 219 K from the published ones (42% of the absolute temperature; +162 K with its sign), or 120 K (23%; +40 K) if their carbon can become graphite, against 85 K for guessing their median. Many of the published ones are only upper bounds, and one is disputed. On the old cases, which are no test of the changes, it grew the metal in 19 of the 24 that did (RPBE in 4, and rev-vdW-DF2 in 2 if every adsorbate crowds every other), and wrongly in 3 of the 11 that didn't. It was off by 78 K (16%; +58 K) in 18 lowest reported temperatures of growth, against 47 K for guessing, and by 267 K (50%; +255 K) in 8 of decomposition, or 126 K (24%; +37 K) with graphite, against 86 K. Temperatures outside 50 to 650 °C count as those ends, and without graphite 9 of the 15 precursors didn't decompose below 650 °C. Most of the processes that grew the metal burn the ligands of Ru, Rh or Ir, and none confirms the model's growth from a chloride, or of a silicide or an aluminide.", "The model also missed our pass mark on published processes for Co, Cu, Ni, Pt, W and four nitrides, with no silicide or aluminide among them. They were listed beforehand, but the model was then changed after runs on closely related cycles, and a few weren't calculated. In rev-vdW-DF2 it grew the metal in 13 of 15 that did (7 if every adsorbate crowds every other, and 4 in RPBE), though two of those were only a Cu precursor's own decomposition. The count stayed at 13 until more of nitrogen's steps were added, which made it 14, but that came after these results had been seen, so the gain is no test. It grew the metal in just 2 of 12 more that had been set aside as poorer tests. It grew a conducting nitride in 2 of 10 that did, and only from 450 °C. Of 28 that gave an oxide, another nitride or nothing, it wrongly grew the conductor in 11 (4 with that crowding), and nothing in 14. With O₂ or O₃ as the only co-reactant, all 12 processes of Co, Cu, Ni and W really gave oxides, but it gave the metal in 7. It was off by a mean 122 K (23% of the absolute temperature; +89 K with its sign) in 11 lowest reported temperatures of growth, most of all on the nitrides, against 79 K for guessing their median. In 11 temperatures of decomposition, many only bounds and none on Cu or Ni, it was off by 264 K (51%; +264 K), or 135 K (26%; +84 K) with graphite, against 66 K. Those figures count as 650 °C the 2 that didn't grow below that, and the 7 that didn't decompose (1 with graphite).", "Against the tabulated enthalpies of 26 whole reactions of 12 precursors (halides, carbonyls and RuO₄), for each molecule of precursor, the mean absolute error was 1.57 eV (47% of the mean size) in rev-vdW-DF2, 1.59 (47%) in r²SCAN+rVV10, 1.94 (57%) in optB88-vdW and 1.76 (52%) in RPBE. Every one was too far uphill in every method, so the methods' spread doesn't show this error. VASP repeated three of them in all but RPBE, and was a further 0.05 to 0.36 eV uphill (2% to 13% of the error). In rev-vdW-DF2, 93 differences between them of over 0.3 eV (5.1 on average) were 15% off, and 95% had the right sign. So rev-vdW-DF2 missed our pass mark (0.5 eV and 15%). For 3 that burn two precursors' ligands, the mean absolute error was 5.53 eV (8.9% of the mean size) in rev-vdW-DF2, 4.46 (7.1%) in r²SCAN+rVV10, 5.67 (9.1%) in optB88-vdW and 4.88 (7.8%) in RPBE. So rev-vdW-DF2 missed our pass mark (the same).", "Against 15 barriers of small molecules on Ru, Rh, Ir and NiAl, derived from measurements (three are those of functionals that match molecular beams, one of them RPBE), the mean absolute error was 0.41 eV (46% of the mean size) in rev-vdW-DF2, 0.50 (55%) in r²SCAN+rVV10, 0.35 (39%) in optB88-vdW and 0.16 (18%) in RPBE. On average rev-vdW-DF2 put the 7 from the gas 0.56 eV (77%) too low, the 5 splittings on the surface 0.29 eV (31%) too low and the 3 recombinations 0.28 eV (22%) too high. In rev-vdW-DF2, 29 differences between them of over 0.2 eV (0.87 on average) were 58% off, and 86% had the right sign. So rev-vdW-DF2 missed our pass mark (0.2 eV and 25%, with differences under 50% off and 85% right in sign). RPBE met it. Trends between faces are barely tested. No measured case had a halogen, a precursor or a large ligand, or was on Mo or a silicide.", "Against 9 binding energies of H, O and small molecules on Ru, Rh and Ir, derived from measurements, the mean absolute error was 0.33 eV (29% of the mean size) in rev-vdW-DF2, 0.49 (43%) in r²SCAN+rVV10, 0.33 (29%) in optB88-vdW and 0.29 (25%) in RPBE. In rev-vdW-DF2, all of them were too strong. RPBE's error is mostly that of NH₃ and two alkanes, which it binds too weakly or not at all. In rev-vdW-DF2, 7 differences between them of over 0.2 eV (0.61 on average) were 25% off, and 100% had the right sign. So rev-vdW-DF2 missed our pass mark (0.2 eV and 25%, with differences under 50% off and 85% right in sign). Trends between faces are barely tested. No measured case had a halogen, a precursor or a large ligand, or was on Mo or a compound."], "this_network": {"fragments": 78, "steps": {"with a saddle": 117, "with an estimated top": 4, "dropped, since a fragment of theirs falls apart by itself": 1}, "layers": 18}, "how_steps_are_given": "Each functional's list is the reaction energy and the barrier (electronic, in eV), and log10 of the rate constant per second at 200, 300 and 400 °C. All are for the bare face, and count from reactants that lie apart, so crowding changes them. A rate is the constant times each reactant's coverage, and a landing's is for one site at its dose's pressure. The bonds and the prefactor are rev-vdW-DF2's, and the prefactor goes with the electronic barrier at 300 °C. The lists of fastest steps rank only scissions, chosen transfers and desorption, and not additions or most other reverse steps, which may be faster.", "cycle": {"simulation": "rev-vdW-DF2's at 300 °C", "outcome": "self-limited growth, with solid TiN favoured", "its last cycle's balance for each Ti atom, to two figures, without traces but with side reactions, which an endless supply of gas can make huge": "1.1 Ti(N(CH3)2)4(g) + 0.45 Si2Cl6(g) → 0.13 Ti5Si4(s) + 0.34 TiSi(s) + 0.12 TiCl4(g) + 3.2 CH3NCH2(g) + 0.53 C2H4(g) + 1.2 HCN(g) + 2.3 H2(g) + 0.17 CH4(g) + 2.1 HCl(g)", "route": "One closed route along that cycle's net flows, for one unit of Ti5Si4. Others run beside it, so its net reaction needn't be the balance. On balance this route takes up no H2.", "net": {"reaction": "5 Ti(N(CH3)2)4(g) + 2 Si2Cl6(g) → Ti5Si4(s) + 20 CH3NCH2(g) + 4 H2(g) + 12 HCl(g)", "electronic energy, and free energy at 200, 300 and 400 °C with each gas at 1 bar, in eV": {"rev-vdW-DF2": [34.58, 11.44, 7.32, 3.2], "r²SCAN+rVV10": [37.89, 14.75, 10.64, 6.51], "optB88-vdW": [36.14, 13.0, 8.88, 4.76], "RPBE": [28.83, 5.68, 1.57, -2.56]}, "agreement": "The functionals agree on the sign at 300 °C, where they differ by up to 9.07 eV, or 128% of its mean size.", "by_other_methods": {"about": "Enthalpy at 298 K, partly from measurement. The gases and the solid's free atoms are in each method, in Gaussians, with rev-vdW-DF2's vibrations. The atoms condense by their elements' measured enthalpies of sublimation (CRC Handbook, 2000), and a compound forms from its elements in rev-vdW-DF2. It has no spin–orbit coupling, whose lowering of a heavy atom would put deposition further downhill. No rate or simulation uses it. Against the tabulated enthalpies of 12 reductions of gaseous halides and oxides by H₂, the mean absolute error was 0.46 eV (20% of the mean size) in ωB97M-V, 0.55 (23%) in ωB97M(2) and 0.35 (15%) in CCSD(T). So ωB97M-V missed our pass mark (0.5 eV and 15%). On the 26 reactions by which the slabs' methods were checked, the mean absolute error was 0.72 eV (21% of the mean size) in ωB97M-V, 0.85 (25%) in ωB97M(2) and 0.32 (9.4%) in CCSD(T). On the 3 that burn ligands, the mean absolute error was 1.68 eV (2.7% of the mean size) in ωB97M-V, 1.68 (2.7%) in ωB97M(2) and 0.32 (2.1%) in CCSD(T) (on the 1 that gave a value). No scored case had Rh or Ir.", "enthalpy_at_25_°C_eV": {"CCSD(T)": 30.71, "ωB97M-V": 28.23, "ωB97M(2)": 30.09}}}, "doses": [{"dose": "Ti(N(CH3)2)4", "sum": "3 Ti5Si4(s) + 5 Ti(N(CH3)2)4(g) → 4 Ti5Si3(s) + 20 CH3NCH2(g) + 10 H2(g)", "steps": [{"step": "Ti(N(CH3)2)4(g) → Ti(N(CH3)2)4*", "times": "5", "rev-vdW-DF2": [-1.87, 0.0, 3.7, 3.7, 3.7], "r²SCAN+rVV10": [-2.05, 0.0, 3.7, 3.7, 3.7], "optB88-vdW": [-2.05, 0.0, 3.7, 3.7, 3.7], "RPBE": [0.63, 0.63, -12.9, -11.5, -10.4]}, {"step": "Ti(N(CH3)2)4* → Ti(N(CH3)2)3* + N(CH3)2*", "times": "5", "rev-vdW-DF2": [-0.96, 0.0, 11.8, 11.8, 11.8], "r²SCAN+rVV10": [-0.93, 0.0, 11.7, 11.7, 11.7], "optB88-vdW": [-0.81, 0.0, 11.9, 11.9, 11.9], "RPBE": [-0.81, 0.0, 12.5, 12.4, 12.3], "bonds_at_the_saddle": "Ti–N 2.72 Å", "log10_prefactor": 11.8}, {"step": "Ti(N(CH3)2)3* → Ti(N(CH3)2)2* + N(CH3)2*", "times": "5", "rev-vdW-DF2": [0.4, 0.94, 4.4, 6.2, 7.4], "r²SCAN+rVV10": [0.5, 0.96, 4.3, 6.0, 7.3], "optB88-vdW": [0.51, 0.92, 4.6, 6.3, 7.5], "RPBE": [0.48, 0.66, 7.4, 8.6, 9.5], "bonds_at_the_saddle": "Ti–N 3.58 Å", "log10_prefactor": 14.5}, {"step": "Ti(N(CH3)2)2* → Ti(CH3NCH2)(N(CH3)2)* + H*", "times": "5", "rev-vdW-DF2": [0.11, 0.67, 7.0, 8.0, 8.8], "r²SCAN+rVV10": [0.1, 0.73, 6.3, 7.5, 8.3], "optB88-vdW": [0.11, 0.69, 6.7, 7.8, 8.6], "RPBE": [0.21, 0.76, 6.0, 7.2, 8.0], "bonds_at_the_saddle": "C–H 1.65 Å", "log10_prefactor": 13.9}, {"step": "Ti(CH3NCH2)(N(CH3)2)* → Ti(N(CH3)2)* + CH3NCH2*", "times": "5", "rev-vdW-DF2": [1.0, 1.34, -1.3, 1.2, 3.0], "r²SCAN+rVV10": [1.05, 1.42, -2.2, 0.4, 2.3], "optB88-vdW": [1.09, 1.32, -1.2, 1.3, 3.1], "RPBE": [1.13, 1.26, -0.5, 1.9, 3.5], "bonds_at_the_saddle": "Ti–N 3.58 Å", "log10_prefactor": 13.0}, {"step": "Ti(N(CH3)2)* → Ti(CH3NCH2)* + H*", "times": "5", "rev-vdW-DF2": [0.21, 0.72, 5.8, 6.9, 7.6], "r²SCAN+rVV10": [0.34, 0.87, 4.3, 5.6, 6.6], "optB88-vdW": [0.29, 0.84, 4.6, 5.8, 6.8], "RPBE": [0.39, 0.89, 4.0, 5.4, 6.4], "bonds_at_the_saddle": "C–H 1.53 Å", "log10_prefactor": 13.2}, {"step": "Ti(CH3NCH2)* → Ti* + CH3NCH2*", "times": "5", "rev-vdW-DF2": [0.77, 1.25, 0.2, 2.4, 4.0], "r²SCAN+rVV10": [0.71, 1.2, 0.6, 2.8, 4.4], "optB88-vdW": [0.83, 1.24, 0.2, 2.5, 4.1], "RPBE": [0.93, 1.32, -0.6, 1.8, 3.5], "bonds_at_the_saddle": "Ti–N 3.20 Å", "log10_prefactor": 13.4}, {"step": "N(CH3)2* → CH3NCH2* + H*", "times": "10", "rev-vdW-DF2": [0.1, 0.96, 4.1, 5.6, 6.7], "r²SCAN+rVV10": [0.16, 1.05, 3.1, 4.8, 6.0], "optB88-vdW": [0.2, 1.04, 3.2, 4.9, 6.1], "RPBE": [0.38, 1.08, 2.8, 4.5, 5.8], "bonds_at_the_saddle": "C–H 1.74 Å", "log10_prefactor": 14.1}, {"step": "CH3NCH2* → CH3NCH2(g)", "times": "20", "rev-vdW-DF2": [1.72, 1.72, 0.3, 3.3, 5.5], "r²SCAN+rVV10": [1.78, 1.78, -0.3, 2.9, 5.1], "optB88-vdW": [1.66, 1.66, 1.0, 3.9, 6.0], "RPBE": [0.65, 0.65, 11.7, 12.8, 13.1], "log10_prefactor": 18.5}, {"step": "2 H* → H2*", "times": "10", "rev-vdW-DF2": [0.11, 0.74, 6.3, 7.6, 8.5], "r²SCAN+rVV10": [0.14, 0.79, 5.8, 7.2, 8.2], "optB88-vdW": [0.07, 0.74, 6.3, 7.6, 8.6], "RPBE": [-0.01, 0.69, 6.8, 8.0, 8.9], "bonds_at_the_saddle": "H–H 1.36 Å", "log10_prefactor": 14.1}, {"step": "H2* → H2(g)", "times": "10", "rev-vdW-DF2": [0.38, 0.38, 11.3, 11.9, 12.2], "r²SCAN+rVV10": [0.42, 0.42, 10.9, 11.5, 12.0], "optB88-vdW": [0.36, 0.36, 11.6, 12.1, 12.4], "RPBE": [0.17, 0.17, 13.0, 13.1, 13.1], "log10_prefactor": 15.2}, {"step": "Ti* → Ti(s)", "times": "5", "reaction_energy_eV": {"rev-vdW-DF2": -1.12, "r²SCAN+rVV10": -0.99, "optB88-vdW": -1.12, "RPBE": -1.08}}, {"step": "5/7 TiSi2(s) → 1/7 Ti5Si3(s) + Si*", "times": "7", "reaction_energy_eV": {"rev-vdW-DF2": 0.51, "r²SCAN+rVV10": 0.55, "optB88-vdW": 0.45, "RPBE": 0.52}}, {"step": "1/2 Ti(s) + Si* → 1/2 TiSi2(s)", "times": "10", "reaction_energy_eV": {"rev-vdW-DF2": -1.04, "r²SCAN+rVV10": -1.15, "optB88-vdW": -0.98, "RPBE": -1.05}}, {"step": "Ti5Si4(s) + Si* → 5 TiSi(s)", "times": "3", "reaction_energy_eV": {"rev-vdW-DF2": -0.77, "r²SCAN+rVV10": -0.93, "optB88-vdW": -0.72, "RPBE": -0.78}}, {"step": "5/2 TiSi(s) → 1/2 Ti5Si3(s) + Si*", "times": "6", "reaction_energy_eV": {"rev-vdW-DF2": 0.98, "r²SCAN+rVV10": 1.11, "optB88-vdW": 0.97, "RPBE": 0.96}}]}, {"dose": "Si2Cl6", "sum": "4 Ti5Si3(s) + 2 Si2Cl6(g) → 4 Ti5Si4(s) + 12 Cl*", "steps": [{"step": "Si2Cl6(g) → Si2Cl6*", "times": "2", "rev-vdW-DF2": [-0.99, 0.0, 4.7, 4.7, 4.6], "r²SCAN+rVV10": [-0.99, 0.0, 4.7, 4.7, 4.6], "optB88-vdW": [-1.11, 0.0, 4.7, 4.7, 4.6], "RPBE": [0.55, 0.55, -6.2, -4.9, -4.0]}, {"step": "Si2Cl6* → SiCl2SiCl3* + Cl*", "times": "2", "note": "Its top is the highest of several saddles.", "rev-vdW-DF2": [-1.82, 0.07, 11.7, 11.8, 11.9], "r²SCAN+rVV10": [-1.7, 0.18, 10.5, 10.8, 11.0], "optB88-vdW": [-1.79, 0.1, 11.4, 11.5, 11.6], "RPBE": [-1.58, 0.27, 9.5, 10.0, 10.4], "bonds_at_the_saddle": "Si–Cl 2.29 Å", "log10_prefactor": 12.4}, {"step": "SiCl2SiCl3* → SiCl3* + SiCl2*", "times": "2", "rev-vdW-DF2": [-0.59, 0.53, 6.8, 7.8, 8.5], "r²SCAN+rVV10": [-0.41, 0.63, 5.8, 6.9, 7.7], "optB88-vdW": [-0.5, 0.65, 5.6, 6.8, 7.6], "RPBE": [-0.27, 0.91, 2.9, 4.5, 5.7], "bonds_at_the_saddle": "Si–Si 3.47 Å", "log10_prefactor": 12.5}, {"step": "SiCl3* → SiCl2* + Cl*", "times": "2", "rev-vdW-DF2": [-0.13, 0.12, 11.6, 11.8, 12.0], "r²SCAN+rVV10": [-0.04, 0.17, 11.1, 11.4, 11.6], "optB88-vdW": [-0.14, 0.1, 11.8, 12.0, 12.1], "RPBE": [-0.04, 0.12, 11.6, 11.8, 12.0], "bonds_at_the_saddle": "Si–Cl 2.85 Å", "log10_prefactor": 12.9}, {"step": "SiCl2* → SiCl* + Cl*", "times": "4", "rev-vdW-DF2": [0.0, 0.14, 11.4, 11.7, 11.8], "r²SCAN+rVV10": [0.02, 0.24, 10.4, 10.8, 11.1], "optB88-vdW": [-0.06, 0.11, 11.8, 12.0, 12.1], "RPBE": [-0.08, 0.17, 11.1, 11.4, 11.6], "bonds_at_the_saddle": "Cl–Si 2.88 Å", "log10_prefactor": 12.9}, {"step": "SiCl* → Cl* + Si*", "times": "4", "rev-vdW-DF2": [-0.25, 0.12, 11.6, 11.8, 12.0], "r²SCAN+rVV10": [-0.33, 0.16, 11.2, 11.5, 11.7], "optB88-vdW": [-0.25, 0.14, 11.4, 11.7, 11.8], "RPBE": [-0.32, 0.16, 11.2, 11.5, 11.7], "bonds_at_the_saddle": "Si–Cl 2.63 Å", "log10_prefactor": 12.9}, {"step": "1/2 Ti5Si3(s) + Si* → 5/2 TiSi(s)", "times": "8", "reaction_energy_eV": {"rev-vdW-DF2": -0.98, "r²SCAN+rVV10": -1.11, "optB88-vdW": -0.97, "RPBE": -0.96}}, {"step": "5 TiSi(s) → Ti5Si4(s) + Si*", "times": "4", "reaction_energy_eV": {"rev-vdW-DF2": 0.77, "r²SCAN+rVV10": 0.93, "optB88-vdW": 0.72, "RPBE": 0.78}}]}, {"dose": "H2", "sum": "6 H2(g) + 12 Cl* → 12 HCl(g)", "steps": [{"step": "H2(g) → H2*", "times": "6", "rev-vdW-DF2": [-0.38, 0.0, 5.8, 5.7, 5.7], "r²SCAN+rVV10": [-0.42, 0.0, 5.8, 5.7, 5.7], "optB88-vdW": [-0.36, 0.0, 5.8, 5.7, 5.7], "RPBE": [-0.17, 0.0, 5.1, 5.0, 5.0]}, {"step": "H2* → 2 H*", "times": "6", "rev-vdW-DF2": [-0.11, 0.64, 7.4, 8.4, 9.1], "r²SCAN+rVV10": [-0.14, 0.65, 7.3, 8.3, 9.0], "optB88-vdW": [-0.07, 0.67, 7.1, 8.1, 8.8], "RPBE": [0.01, 0.71, 6.7, 7.8, 8.6], "bonds_at_the_saddle": "H–H 1.36 Å", "log10_prefactor": 14.0}, {"step": "Cl* + H* → HCl*", "times": "12", "rev-vdW-DF2": [1.24, 1.25, 0.2, 2.6, 4.3], "r²SCAN+rVV10": [1.26, 1.26, 0.0, 2.5, 4.2], "optB88-vdW": [1.28, 1.29, -0.3, 2.2, 4.0], "RPBE": [1.12, 1.13, 1.5, 3.7, 5.2], "bonds_at_the_saddle": "Cl–H 1.31 Å", "log10_prefactor": 13.6}, {"step": "HCl* → HCl(g)", "times": "12", "rev-vdW-DF2": [0.47, 0.47, 9.9, 10.6, 11.1], "r²SCAN+rVV10": [0.51, 0.51, 9.5, 10.3, 10.8], "optB88-vdW": [0.49, 0.49, 9.7, 10.5, 11.0], "RPBE": [0.07, 0.07, 13.0, 13.1, 13.1], "log10_prefactor": 14.8}]}]}, "competing_reactions": {"fastest_steps_of_each_reactant_and_ligand": {"Ti(N(CH3)2)4*": [{"step": "Ti(N(CH3)2)4* → Ti(N(CH3)2)3* + N(CH3)2*", "values": "as above"}, {"step": "Ti(N(CH3)2)4* → Ti(CH3NCH2)(N(CH3)2)3* + H*", "rev-vdW-DF2": [-0.03, 0.67, 7.0, 8.0, 8.7], "r²SCAN+rVV10": [0.04, 0.75, 6.2, 7.3, 8.1], "optB88-vdW": [0.19, 0.75, 6.1, 7.3, 8.1], "RPBE": [0.69, 0.77, 5.2, 6.3, 7.0], "bonds_at_the_saddle": "C–H 1.72 Å", "log10_prefactor": 13.9}, {"step": "Ti(N(CH3)2)4* + H* → Ti(N(CH3)2)3* + HN(CH3)2*", "rev-vdW-DF2": [-1.27, 0.65, 6.4, 7.6, 8.5], "r²SCAN+rVV10": [-1.31, 0.75, 5.4, 6.8, 7.8], "optB88-vdW": [-1.16, 0.73, 5.5, 6.9, 7.9], "RPBE": [-1.39, 0.51, 7.9, 8.9, 9.6], "bonds_at_the_saddle": "Ti–N 3.82 Å, N–H 1.49 Å", "log10_prefactor": 13.4}, {"step": "Ti(N(CH3)2)4* → Ti(N(CH3)2)4(g)", "rev-vdW-DF2": [1.87, 1.87, 3.0, 6.3, 8.5], "r²SCAN+rVV10": [2.05, 2.05, 1.1, 4.7, 7.2], "optB88-vdW": [2.05, 2.05, 1.1, 4.7, 7.1], "RPBE": [-0.63, 0.0, 13.0, 13.1, 13.1], "log10_prefactor": 22.7}], "Si2Cl6*": [{"step": "Si2Cl6* → SiCl2SiCl3* + Cl*", "values": "as above"}, {"step": "Si2Cl6* → 2 SiCl3*", "note": "Its top is the highest of several saddles.", "rev-vdW-DF2": [-2.28, 0.38, 8.9, 9.6, 10.1], "r²SCAN+rVV10": [-2.06, 0.68, 5.7, 7.0, 7.8], "optB88-vdW": [-2.16, 0.39, 8.8, 9.5, 10.0], "RPBE": [-1.8, 0.71, 5.4, 6.7, 7.6], "bonds_at_the_saddle": "Si–Si 2.74 Å", "log10_prefactor": 13.0}, {"step": "Si2Cl6* → Si2Cl6(g)", "rev-vdW-DF2": [0.99, 0.99, 7.4, 9.1, 10.2], "r²SCAN+rVV10": [0.99, 0.99, 7.5, 9.1, 10.2], "optB88-vdW": [1.11, 1.11, 6.2, 8.1, 9.3], "RPBE": [-0.55, 0.0, 13.0, 13.1, 13.1], "log10_prefactor": 17.8}], "H2*": [{"step": "H2* → H2(g)", "values": "as above"}, {"step": "H2* → 2 H*", "values": "as above"}], "N(CH3)2*": [{"step": "N(CH3)2* → CH3NCH2* + H*", "values": "as above"}]}, "the_precursor_alone": {"about": "One dose and purge of the precursor on the clean face at 400 °C, in rev-vdW-DF2's simulation.", "gases_given_off_less_taken_up_per_nm2": {"H2(g)": 15, "HCN(g)": 3.8, "CH3NCH2(g)": 2.8, "Ti(N(CH3)2)4(g)": -2.1, "HN(CH3)2(g)": 0.33, "C2H2(g)": 0.026}, "left_on_each_nm2": {"C2*": 3.4, "N*": 1.5}, "one_of_its_routes": "4 TiSi(s) + Ti(N(CH3)2)4(g) → Ti5Si4(s) + 4 CH3NCH2(g) + 2 H2(g)", "steps": [{"step": "Ti(N(CH3)2)4(g) → Ti(N(CH3)2)4*", "values": "as above"}, {"step": "Ti(N(CH3)2)4* → Ti(N(CH3)2)3* + N(CH3)2*", "values": "as above"}, {"step": "Ti(N(CH3)2)3* → Ti(N(CH3)2)2* + N(CH3)2*", "values": "as above"}, {"step": "Ti(N(CH3)2)2* → Ti(CH3NCH2)(N(CH3)2)* + H*", "values": "as above"}, {"step": "Ti(CH3NCH2)(N(CH3)2)* → Ti(N(CH3)2)* + CH3NCH2*", "values": "as above"}, {"step": "Ti(N(CH3)2)* → Ti(CH3NCH2)* + H*", "values": "as above"}, {"step": "Ti(CH3NCH2)* → Ti* + CH3NCH2*", "values": "as above"}, {"step": "N(CH3)2* → CH3NCH2* + H*", "times": "2", "values": "as above"}, {"step": "CH3NCH2* → CH3NCH2(g)", "times": "4", "values": "as above"}, {"step": "2 H* → H2*", "times": "2", "values": "as above"}, {"step": "H2* → H2(g)", "times": "2", "values": "as above"}, {"step": "Ti* → Ti(s)", "values": "as above"}, {"step": "5 TiSi(s) → Ti5Si4(s) + Si*", "times": "4/5", "values": "as above"}, {"step": "1/2 Ti(s) + Si* → 1/2 TiSi2(s)", "times": "2", "values": "as above"}, {"step": "5/6 TiSi2(s) → 1/6 Ti5Si4(s) + Si*", "times": "6/5", "reaction_energy_eV": {"rev-vdW-DF2": 0.4, "r²SCAN+rVV10": 0.43, "optB88-vdW": 0.32, "RPBE": 0.41}}]}, "by_thermodynamics": {"about": "Each reactant's most favourable overall reaction by itself or with the film, whatever its rate, among the calculated solids and this network's gases, by rev-vdW-DF2's free energy at 300 °C.", "Ti(N(CH3)2)4": {"reaction": "22 TiSi(s) + Ti(N(CH3)2)4(g) → 11 TiSi2(s) + 8 TiC(s) + 4 TiN(s) + 12 H2(g)", "electronic energy, and free energy at 200, 300 and 400 °C with each gas at 1 bar, in eV": {"rev-vdW-DF2": [-8.99, -17.62, -18.85, -20.09], "r²SCAN+rVV10": [-8.14, -16.77, -17.99, -19.24], "optB88-vdW": [-8.76, -17.4, -18.62, -19.86], "RPBE": [-3.68, -12.32, -13.54, -14.78]}, "agreement": "The functionals agree on the sign at 300 °C, where they differ by up to 5.31 eV, or 31% of its mean size."}, "Si2Cl6": {"reaction": "5 TiSi(s) + Si2Cl6(g) → 7/2 TiSi2(s) + 3/2 TiCl4(g)", "electronic energy, and free energy at 200, 300 and 400 °C with each gas at 1 bar, in eV": {"rev-vdW-DF2": [-0.95, -1.47, -1.56, -1.65], "r²SCAN+rVV10": [-0.62, -1.13, -1.23, -1.32], "optB88-vdW": [-0.66, -1.17, -1.27, -1.36], "RPBE": [-1.03, -1.54, -1.64, -1.73]}, "agreement": "The functionals agree on the sign at 300 °C, where they differ by up to 0.41 eV, or 29% of its mean size."}, "H2": "none"}, "decomposition_in_the_gas": {"method": "Single points in Gaussian bases in our DFT code, on PBE0-D3(BJ) structures, for the single steps that a search with the learned potential OrbMol-v2 found likeliest. Saddles have transition-state theory's rates, and bonds that break without one a ceiling, from rejoining at every collision. The rates are for 10 Pa of the vapour in 100 Pa of N2, and are forward ones alone, so less is lost where the products rejoin. Surfaces, chains and routes of several steps aren't counted, and can be far faster. Against 5 measured rates of silanes' and aluminium alkyls' eliminations at high pressure, the rates were off by a mean factor of 18.1 in ωB97M-V, 19.8 in PBE0-D3(BJ) and 86.0 in r²SCAN-D4. As free-energy barriers, in ωB97M-V, 8 differences between them of over 0.2 eV (0.68 on average) were 29% off, and 100% had the right sign. So ωB97M-V missed our pass mark (tenfold, with differences under 50% off and 85% right in sign). No transition metal's rate was checked, nor the slowing at low pressure. These rates aren't in the simulation.", "Ti(N(CH3)2)4": {"fastest_at_400_°C": "Ti(N(CH3)2)4 → Ti(CH3NCH2)(N(CH3)2)2 + HN(CH3)2", "log10 of the calculated channels' forward rate per second at 200, 300 and 400 °C": {"ωB97M-V": [-4.0, -1.0, 1.2], "PBE0-D3(BJ)": [-3.4, 0.4, 2.3], "r²SCAN-D4": [-4.3, -0.2, 2.1], "ωB97M(2)": [-3.9, -0.7, 1.4], "CCSD(T)": [-4.5, -0.7, 1.4]}}, "Si2Cl6": {"fastest_at_400_°C": "Si2Cl6 → SiCl4 + SiCl2", "log10 of the calculated channels' forward rate per second at 200, 300 and 400 °C": {"ωB97M-V": [-7.2, -3.5, -1.0], "PBE0-D3(BJ)": [-7.7, -3.9, -1.3], "r²SCAN-D4": [-7.7, -4.0, -1.3], "ωB97M(2)": [-8.3, -4.4, -1.7], "CCSD(T)": [-8.8, -4.8, -2.1]}}, "H2": {"fastest_at_400_°C": "H2 → 2 H", "log10 of a ceiling on the calculated channels' forward rate per second at 200, 300 and 400 °C": {"ωB97M-V": [-39.8, -31.6, -25.8], "PBE0-D3(BJ)": [-38.0, -30.1, -24.5], "r²SCAN-D4": [-39.4, -31.3, -25.6], "ωB97M(2)": [-39.8, -31.6, -25.8], "CCSD(T)": [-40.2, -31.9, -26.1]}}}}, "simulated_growth": {"about": "Simulated every 25 °C. Growth is the metal's atoms a nm² in the last cycle, and counts from 0.15. It's unlimited, as in chemical vapour deposition, if it's over 30 or if a dose of the precursor by itself still deposits over a quarter as much after 200 to 1,900 s of it, on the shared steps, which lack any traps or routes that this cycle's add. That deposit may then still be changing, by tenfold or more. What one reactant deposits otherwise is named at about that share, and etching is a net loss of the metal. Such rates assume an endless supply of gas. Self-limited growth needn't be saturated, since the cycle may clear the residues that stop a reactant by itself. A window is where growth is self-limited, the metal's share of the deposit is within 9 at.% of the film's, the precursor doesn't go on depositing with its residues, and no foreign solid is named. One is named only if it's favoured at the end of every dose (in unlimited growth, of the precursor's), among the elements and the incomplete set of compounds, nearly all binary, that were calculated. The face also has to hold over one atom a nm² of each of its foreign elements, even if only in whole ligands, so a solid may be favoured within a window too. Of several, the one that gains most for each of its atoms is named, though another may be more stable. All four functionals put every checked deposition from a halide, a carbonyl or RuO4 too far uphill, by about half of its enthalpy's mean size, so a lack of growth, or etching, may be false even where they agree.", "doubt": "Any metal from the precursor by itself grows at this compound face's rates, though it would soon cover the face, so such growth may be false. The precursor's carbon has no sink in the model's main runs, so any that stays shuts the face, and limits the growth by assumption. A lack of deposition by the precursor alone, or a window's upper end, is therefore no sign that it's stable. In the other limit, if its carbon can also become graphite with no barrier, which may be too easy, the precursor alone first goes on depositing at 200 °C in rev-vdW-DF2. Only bare C atoms and chains become graphite, so any other fragments can jam the face, and delay that by over 100 K. In rev-vdW-DF2 at 325 to 350 °C a dose converts or removes nearly all of the main solid in the one layer within reach, so with a deeper reach it might go on. Near or below the simulated amounts of N*, DFT's layers rebuild the face or react, so their saturation is unsure, and a real face may go on reacting.", "rev-vdW-DF2": {"outcomes": {"50 to 175 °C": "no growth of TiSi, with solid TiN favoured", "200 to 300 °C": "self-limited growth, with solid TiN favoured", "325 to 350 °C": "self-limited growth, with solid TiN favoured; a dose converts or removes nearly all of the main solid within reach, so the amounts may depend on that assumed depth", "375 to 400 °C": "self-limited growth, with solid TiN favoured", "425 °C": "self-limited growth, with solid TiN favoured; the precursor by itself deposits more if its residues can form TiC", "450 to 500 °C": "etching, with solid TiN favoured; the precursor by itself deposits more if its residues can form TiC", "525 to 650 °C": "etching; a dose converts or removes nearly all of the main solid within reach, so the amounts may depend on that assumed depth; the precursor by itself deposits more if its residues can form TiC"}, "°C": [100, 150, 200, 250, 300, 350, 400], "Ti in a cycle": [0, 0.0058, 0.42, 1.3, 1.7, 2.0, 1.2], "Si in a cycle": [0, 0.016, 0.42, 0.9, 1.4, 1.8, 1.0], "Ti from the precursor alone, with no sink for its carbon": [0, 0, 0.007, 0.0095, 0, 0.0059, 0.014], "the same if its residues can form solids": [0, 0, 0.013, 0.022, 0.35, 0.08, 0.15], "Ti from the precursor alone, if its residues can form solids, and its carbon graphite, with no barrier": [0, 0, 0.2, 2.7, 17, 150, 150], "still_changing_in_the_last_cycle": "150 and 225 to 325 °C", "C left in broken ligands by its first dose": [2.9, 4.4, 4.5, 5.8, 7.8, 7.8, 6.7], "at_175_°C_where_the_cycles_give_no_growth": {"left_on_each_nm2": {"Cl*": 3.6, "Si*": 2.8, "Ti(CH3NCH2)(N(CH3)2)*": 2.0, "N*": 0.71}, "most_limiting_step": "Ti(CH3NCH2)* → Ti* + CH3NCH2*, in the dose and purge of Si2Cl6. Its barrier on the bare face is 1.25 eV. Made ten times faster both ways, it raises the growth a few cycles later from 0.07 to 0.14, the most of 29 tried that pile up no residue. Over the last 20 of 200 more cycles the mean growth is 0.12 with that haste, and 0.068 without. It makes a bare adatom, which real growth may not need."}}, "r²SCAN+rVV10": {"outcomes": {"50 to 75 °C": "no growth of TiSi, with solid SiC favoured", "100 to 200 °C": "no growth of TiSi, with solid TiN favoured", "225 to 300 °C": "self-limited growth, with solid TiN favoured", "325 °C": "self-limited growth, with solid TiN favoured; a dose converts or removes nearly all of the main solid within reach, so the amounts may depend on that assumed depth", "350 to 400 °C": "self-limited growth, with solid TiN favoured; the precursor by itself deposits more if its residues can form TiC", "425 to 500 °C": "self-limited growth, with solid TiN favoured; a dose converts or removes nearly all of the main solid within reach, so the amounts may depend on that assumed depth; the precursor by itself deposits more if its residues can form TiC", "525 °C": "no growth of TiSi, with solid TiN favoured; the precursor by itself deposits more if its residues can form TiC", "550 to 575 °C": "etching, with solid TiN favoured; the precursor by itself deposits more if its residues can form TiC", "600 °C": "the equations couldn't be integrated", "625 to 650 °C": "etching; a dose converts or removes nearly all of the main solid within reach, so the amounts may depend on that assumed depth; the precursor by itself deposits more if its residues can form TiC"}, "°C": [100, 150, 200, 250, 300, 350, 400], "Ti in a cycle": [0, 0, 0.093, 0.78, 1.4, 1.1], "Si in a cycle": [0, 0.0089, 0.093, 0.61, 1.2, 1.1, 1.4], "Ti from the precursor alone, with no sink for its carbon": [0, 0, 0.02, 0.0084, 0.015, 0.042, 0.06], "the same if its residues can form solids": [0, 0, 0.02, 0.013, 0.048, 3.6], "Ti from the precursor alone, if its residues can form solids, and its carbon graphite, with no barrier": [0, 0, 0.02, 0.84, 4.7, 35, 230], "still_changing_in_the_last_cycle": "175 and 300 to 400 °C", "C left in broken ligands by its first dose": [0.51, 3.3, 4.5, 5.0, 6.1, 7.7, 7.5], "at_200_°C_where_the_cycles_give_no_growth": {"left_on_each_nm2": {"Cl*": 4.0, "Ti(CH3NCH2)(N(CH3)2)*": 1.8, "N*": 1.2, "Si*": 0.21}, "most_limiting_step": "CH3NCH2* → CH3NCH2(g), in the dose and purge of Ti(N(CH3)2)4. Its barrier on the bare face is 1.78 eV. Made ten times faster both ways, it raises the growth a few cycles later from 0.093 to 0.15, the most of 31 tried that pile up no residue. Over the last 20 of 200 more cycles the mean growth is 0.16 with that haste, and 0.092 without."}}, "optB88-vdW": {"outcomes": {"50 °C": "no growth of TiSi, with solid SiC favoured", "75 to 175 °C": "no growth of TiSi, with solid TiN favoured", "200 to 275 °C": "self-limited growth, with solid TiN favoured", "300 to 350 °C": "self-limited growth, with solid TiN favoured; the precursor by itself deposits more if its residues can form TiC", "375 to 475 °C": "unlimited growth, with solid TiN favoured; the precursor by itself deposits more if its residues can form TiC", "500 °C": "etching, with solid TiN favoured; a dose converts or removes nearly all of the main solid within reach, so the amounts may depend on that assumed depth; the precursor by itself deposits more if its residues can form TiC", "525 to 650 °C": "etching; a dose converts or removes nearly all of the main solid within reach, so the amounts may depend on that assumed depth; the precursor by itself deposits more if its residues can form TiC"}, "°C": [100, 150, 200, 250, 300, 350, 400], "Ti in a cycle": [0, 0, 0.21, 0.55, 1.2, 0.65, 0.94], "Si in a cycle": [0, 0, 0.21, 0.47, 1.0, 0.58, 0.76], "Ti from the precursor alone, with no sink for its carbon": [0, 0, 0.039, 0.082, 0.092, 0.16, 1.2], "the same if its residues can form solids": [0, 0, 0.043, 0.071, 8.4, 55, 38], "Ti from the precursor alone, if its residues can form solids, and its carbon graphite, with no barrier": [0, 0, 0.075, 2.4, 15, 120, 770], "still_changing_in_the_last_cycle": "225 to 400 °C", "C left in broken ligands by its first dose": [1.7, 4.6, 4.5, 5.5, 6.2, 7.5, 7.4], "at_175_°C_where_the_cycles_give_no_growth": {"left_on_each_nm2": {"Cl*": 4.2, "Ti(CH3NCH2)(N(CH3)2)*": 1.9, "N*": 0.77, "Si*": 0.68}, "most_limiting_step": "Ti(CH3NCH2)* → Ti* + CH3NCH2*, in the dose and purge of Si2Cl6. Its barrier on the bare face is 1.24 eV. Made ten times faster both ways, it raises the growth a few cycles later from 0.042 to 0.073, the most of 39 tried that pile up no residue. Over the last 20 of 200 more cycles the mean growth is 0.064 with that haste, and 0.04 without. It makes a bare adatom, which real growth may not need."}}, "RPBE": {"outcomes": {"50 to 650 °C": "no growth of TiSi"}, "°C": [100, 150, 200, 250, 300, 350, 400], "Ti in a cycle": [0, 0, 0, 0, 0, 0, 0], "Si in a cycle": [0, 0, 0, 0, 0, 0, 0], "Ti from the precursor alone, with no sink for its carbon": [0, 0, 0, 0, 0, 0, 0], "Ti from the precursor alone, if its residues can form solids, and its carbon graphite, with no barrier": [0, 0, 0, 0, 0, 0, 0], "C left in broken ligands by its first dose": [0, 0, 0, 0, 0, 0, 0], "at_400_°C_where_the_cycles_give_no_growth": {"left_on_each_nm2": {"Si*": 0.27}}}, "rev-vdW-DF2, if every adsorbate crowds every other": {"50 to 200 °C": "no growth of TiSi, with solid TiN favoured", "225 °C": "unlimited growth, with solid TiN favoured; the precursor by itself deposits more if its residues can form TiC", "250 °C": "self-limited growth, with solid TiN favoured", "275 °C": "unlimited growth, off the film's composition, with solid TiN favoured", "300 °C": "unlimited growth, with solid TiN favoured; the precursor by itself deposits more if its residues can form TiC", "325 °C": "unlimited growth, off the film's composition, with solid TiN favoured; the precursor by itself deposits more if its residues can form TiC", "350 to 375 °C": "unlimited growth, with solid TiN favoured; a dose converts or removes nearly all of the main solid within reach, so the amounts may depend on that assumed depth; the precursor by itself deposits more if its residues can form TiC", "400 to 500 °C": "unlimited growth, with solid TiN favoured; the precursor by itself deposits more if its residues can form TiC", "525 to 550 °C": "unlimited growth, with solid TiC favoured; the precursor by itself deposits more if its residues can form TiC", "575 to 650 °C": "unlimited growth, with solid TiC favoured"}, "rev-vdW-DF2, if a metal atom can join or leave the film with one halogen, as at a kink": {"50 to 175 °C": "no growth of TiSi, with solid TiN favoured", "200 to 275 °C": "self-limited growth, off the film's composition, with solid TiN favoured", "300 °C": "self-limited growth, off the film's composition, with solid TiN favoured; the precursor by itself deposits more if its residues can form TiC", "325 to 375 °C": "self-limited growth, off the film's composition, with solid TiN favoured", "400 °C": "no growth of TiSi, with solid TiN favoured", "425 to 500 °C": "etching, with solid TiN favoured; the precursor by itself deposits more if its residues can form TiC", "525 to 550 °C": "etching; the precursor by itself deposits more if its residues can form TiC", "575 °C": "no growth of TiSi; the precursor by itself deposits more if its residues can form TiC", "600 to 625 °C": "self-limited growth, off the film's composition; the precursor by itself deposits more if its residues can form TiC", "650 °C": "etching; the precursor by itself deposits more if its residues can form TiC"}}, "one_simulated_cycle": {"about": "Cycle 100 of rev-vdW-DF2's simulation at 300 °C, on each nm². Only the largest amounts are given.", "doses": [{"dose": "Ti(N(CH3)2)4", "gases_given_off_less_taken_up": {"H2(g)": 7.9, "CH3NCH2(g)": 5.3, "HCN(g)": 2.0, "Ti(N(CH3)2)4(g)": -1.9, "HN(CH3)2(g)": 0.0093}, "left_after_its_purge": {"N*": 8.8, "Cl*": 1.6, "C2*": 1.2, "TiCl3*": 0.2}, "change_in_solids": {"TiSi(s)": -2.2, "Ti5Si3(s)": 0.88, "Ti5Si4(s)": -0.11}}, {"dose": "Si2Cl6", "gases_given_off_less_taken_up": {"Si2Cl6(g)": -0.75, "TiCl4(g)": 0.2, "SiCl2(g)": 0.011}, "left_after_its_purge": {"N*": 8.8, "Cl*": 5.8, "C2*": 1.2}, "change_in_solids": {"TiSi(s)": 3.0, "Ti5Si3(s)": -0.88, "Ti5Si4(s)": 0.28}}, {"dose": "H2", "gases_given_off_less_taken_up": {"H2(g)": -4.2, "HCl(g)": 3.5, "C2H4(g)": 0.88, "CH4(g)": 0.28, "SiHCl3(g)": 0.045, "C2H2(g)": 0.043, "HCN(g)": 0.015}, "left_after_its_purge": {"N*": 8.8, "Cl*": 2.2, "C2*": 0.094}, "change_in_solids": {"TiSi(s)": -0.27, "Ti5Si4(s)": 0.053}}], "atoms_still_piling_up_in_each_cycle": {"N": 0.032}}, "simulated_window_up_to_400_°C": {"rev-vdW-DF2": "none", "r²SCAN+rVV10": "none", "optB88-vdW": "none", "RPBE": "none", "agreement": "No functional has one.", "rev-vdW-DF2, if every adsorbate crowds every other": "none", "rev-vdW-DF2, if a metal atom can join or leave the film with one halogen, as at a kink": "none", "self-limited growth, without the window's other conditions": {"rev-vdW-DF2": "200 to 400 °C", "r²SCAN+rVV10": "225 to 400 °C", "optB88-vdW": "200 to 350 °C", "RPBE": "none"}}}